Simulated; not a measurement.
{"formula": "AgSeO3", "space_group": "C2/m", "property": "band gap", "method": {"name": "HSE06, without phonons or spin–orbit coupling", "program": "dft", "known_error": "We have no test on such magnets, and in our tests on 44 magnetic insulators of 3d metals HSE06 missed the measured gap by 0.7 eV on average."}, "notes": ["Whether the gap is direct is judged in the zone of the magnetic cell, which is twice as large as the crystal's primitive cell and folds its bands.", "The remaining notes are on the crystal's structure and ground state.", "r²SCAN+rVV10 can choose the wrong magnetic order, or give one to a crystal that really has none."], "caution": "The crystal's structure or ground state is in some doubt; see the notes after the results.", "values": {"band_gap_eV": 1.61, "gap_type": "direct", "least_direct_gap_eV": 1.61, "sizes_of_the_largest_moments_within_atomic_spheres_μB": {"Ag": 0.47, "O": 0.17}}, "structure": {"cell": {"a": 6.385, "b": 7.591, "c": 7.249, "beta": 117.92}, "sites": [["Ag", "4e", 0.25, 0.25, 0], ["Se", "4i", 0.1647, 0, 0.3554], ["O", "4i", 0.1286, 0, 0.848], ["O", "8j", 0.2728, 0.1787, 0.2915]], "relaxed_in": "r²SCAN+rVV10", "starting_structure": "a calculated one, made by putting other elements into a structure from the Materials Project or the Crystallography Open Database and relaxing it with the learned potential PET-OMat"}, "ground_state": {"method": "r²SCAN+rVV10", "program": "dft", "energy_above_hull_meV_per_atom": 56, "band_gap_eV": 0.42, "magnetic_order": "antiferromagnetic"}, "notes_on_the_results": {"notes": ["The remaining notes are on the crystal's structure and ground state.", "Another structure of this formula, one built by analogy in space group Pnma, lies 36 meV per atom below the crystal."]}, "run_times": {"this_property": ["HSE06 single point with band energies (20 atoms, 24 k-points, bands at 6 k-points, spin-polarised): 63 s on 16 vCPUs (AMD EPYC)."]}}